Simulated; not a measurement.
{"property": "adsorption energy", "adsorbate": "imidazole", "adsorbate_name": "imidazole", "adsorbate_formula": "C3H4N2", "surface": "Ru(0001), with a quarter layer of O in hcp hollows (2×2)", "series": ["Adsorption of aromatic rings on Ru(0001), with a quarter layer of O in hcp hollows (2×2), changing the ring", "Adsorption of imidazole on metals with adsorbed O, changing the metal, with its usual cover of O", "Adsorption of imidazole on the metals, nitrides and oxides that meet in selective deposition, changing the surface", "Adsorption of imidazole on Ru(0001), changing how the surface is ended"], "definition": "The energy of the slab with one adsorbate, less those of the relaxed clean slab and the free adsorbate, so that a negative one means binding. It has no zero-point, thermal or spin–orbit term.", "method": "Plane-wave PAW DFT, with a dipole correction and Gaussian smearing of 0.2 eV, extrapolated to none. r²SCAN+rVV10 relaxed the slabs at a cutoff of 570 eV with a shifted 2×2 mesh, and their energies are single points with a shifted 3×3 mesh. rev-vdW-DF2 and vdW-DF2 each relaxed the lowest structure and its references again, with no search of its own (so a looser form may be lower in it) and with the slab scaled to its own lattice, at 510 eV (570 for vdW-DF2). The free adsorbate is in a box, at Γ with 0.01 eV of smearing, relaxed from a conformer that the learned potential OrbMol chose. The DFT code's cutoffs are the middle of a smooth edge, and its single points have its search for lower electronic states. The slab's runs have no spin.", "slab": "The slab was cut from the bulk crystal, with 4 atomic layers. The lowest 2 are held at the bulk's places. Its cell has 64 Ru and 4 O, and one adsorbate on one side, which is 0.99 per nm².", "search": "The learned potential PET-MAD with D3 and another learned potential proposed poses from 240 starts and 48 further moves. DFT took a few steps in 8 trials, and went on to relax 4. The search was for the whole molecule, and didn't look for its reactions, whose products may lie much lower. Starts were put in contact, so a barrier may lie between the gas and a structure here.", "known_errors": "This sort of face wasn't checked against measurements. On others r²SCAN+rVV10 mostly bound small adsorbates too strongly, with mean errors of 23% for atoms, radicals and CO on bare metals, 31% for other molecules there and 41% on bare conducting compounds. Against the RPA on its own structures, on Cu, Ru, Mo and TiN, r²SCAN+rVV10 bound molecules more strongly by 0.42 eV on average (44%, in 38 cases), and atoms and radicals by 0.45 eV (12%, in 17). rev-vdW-DF2 did so by 21% and 13%. In 70 random cases, two searches that were at least as thorough as this one differed by over 0.05 eV in five (by up to 1.2 eV, or about 50%), and in a sixth only one of them found a minimum with the molecule whole. So a lower structure is missed in a few per cent or more. In 25 cases, 1.3 to 2 times the area moved the energy by 0.02 eV on average (1%), and 0.19 at most. On ten metallic faces two more held layers moved CO's and O's energies by 0.06 eV on average (2%), and by 0.13 at most.", "adsorption_energy_eV": {"r²SCAN+rVV10": -1.76, "rev-vdW-DF2": -1.59, "vdW-DF2": -1.29}, "agreement": "The 3 functionals agree on the sign. They span 0.47 eV, or 27% of r²SCAN+rVV10's value.", "log10_of_the_desorption_rate_per_s": {"about": "Only an estimate, which takes the binding energy for the barrier. Its prefactor of 1e16 per second is assumed, and could be off by two or three powers of ten. Each 0.1 eV of error in the energy is about another, and r²SCAN+rVV10 mostly binds too strongly, so the true rate is probably higher, and may lie outside the range. A reaction may come first.", "150 °C": {"r²SCAN+rVV10": -5, "range_over_the_functionals": [-5, 1]}, "300 °C": {"r²SCAN+rVV10": 1, "range_over_the_functionals": [1, 5]}}, "in_r²SCAN+rVV10": {"geometry": {"about": "A bond here is a distance within 0.4 Å of the sum of two covalent radii, or 0.3 Å with H.", "binding": "1 of its N is bonded to 1 Ru of the surface.", "bonds_to_the_surface": {"adsorbate N (which had bonds to 2 C) to surface Ru": {"ang": [2.17], "bond_index_ICOBI": [0.36]}}, "height_of_its_lowest_N_over_the_outermost_O_ang": 1.02, "its_most_changed_bonds_free_and_adsorbed_ang": {"C–N": [[1.361, 1.345], [1.311, 1.326], [1.372, 1.382], [1.374, 1.374]]}, "angles_free_and_adsorbed_deg": {"at its bonded N": [[105.4], [106.4]]}, "largest_move_in_the_slab_but_for_H_ang": {"Ru": 0.09}, "shortest_distance_to_its_periodic_images_ang": 7.3}, "parts_of_the_energy_eV": {"straining_the_slab": 0.08, "straining_the_adsorbate": 0.04, "joining_the_two_in_those_shapes": -1.88}, "rVV10's_term_within_the_whole_eV": -0.41, "bader_charges_e": {"net_on_the_adsorbate's_atoms": 0.13, "at_its_closest_bonds_before_and_after": {"adsorbate N (which had bonds to 2 C)": [-1.19, -1.25], "surface Ru": [-0.01, 0.17]}}, "dipole_of_the_free_adsorbate_debye": 3.76, "work_function_clean_and_covered_eV": [5.29, 3.47], "d_band_centre_of_the_clean_site_from_the_fermi_level_eV": {"Ru": -1.64}, "other_relaxed_structures": [{"binding": "1 of its N is bonded to 1 Ru of the surface; 1 of its C is bonded to 1 Ru of the surface.", "closest_bonds": ["adsorbate N (which had bonds to 2 C) to surface Ru (which had 1 O among its neighbours), 2.17 Å", "adsorbate C (which had bonds to 1 H and 2 N) to surface Ru, 2.60 Å"], "energy_from_the_same_zero_eV": -1.2}], "structure": {"about": "In Å, from the slab's nearest atom, with z along the outward normal.", "cell_ang": [[10.788, 0.0, 0.0], [-5.394, 9.343, 0.0], [0.0, 0.0, 28.0]], "adsorbate": ["C -1.89 1.23 1.94", "C -2.32 1.51 3.20", "N -3.55 2.12 3.04", "C -3.82 2.20 1.73", "N -2.83 1.66 1.03", "H -0.98 0.75 1.63", "H -1.88 1.34 4.16", "H -4.15 2.46 3.78", "H -4.72 2.64 1.33"], "nearest_atoms_of_the_slab": ["O 0.00 0.00 0.00", "Ru -2.73 1.58 -1.14", "Ru -5.44 1.65 -1.15", "Ru -4.15 3.88 -1.15", "O -5.41 0.02 0.01", "Ru -0.01 1.66 -1.14", "O -2.72 4.68 0.01", "Ru -1.44 -0.82 -1.14", "Ru -6.68 3.86 -1.13", "Ru -1.28 3.87 -1.13", "Ru -3.99 -0.82 -1.13"]}}, "as_the_other_functionals_relaxed_it": {"rev-vdW-DF2": {"lattice_longer_by_percent": 0.5, "bond_from_its_N_to_Ru_ang": 2.17}, "vdW-DF2": {"lattice_longer_by_percent": 3.6, "bond_from_its_N_to_Ru_ang": 2.27}}, "orbital_levels_from_the_vacuum_eV": {"about": "An empty level within 1.2 eV of the vacuum is left out.", "r²SCAN+rVV10": {"free_adsorbate": {"highest_filled": -5.85}}}, "runs_below": "They are those on the slab with its adsorbate, and any that ran out of memory. The references' had like inputs, and are left out with their warnings. The first steps were stopped after six on purpose, which the DFT code can call a failure.", "run_times": ["relaxations with a learned potential, and not DFT (77 atoms): 11 s on one shared H100.", "search for poses with the learned potential PET-MAD-S 1.6.0 and D3 (77 atoms): 765 s on 16 vCPUs (AMD EPYC).", "r²SCAN+rVV10 first steps from several poses in the DFT code, 2 runs (77 atoms): 879 to 902 s each on 8 vCPUs (AMD EPYC).", "r²SCAN+rVV10 relaxation, 4 runs (77 atoms): 114 to 544 s each on 8 vCPUs (AMD EPYC).", "r²SCAN+rVV10 single point, 3 runs (77 atoms): 378 to 774 s each on 8 vCPUs (AMD EPYC).", "rev-vdW-DF2 relaxation (77 atoms): 527 s on 8 vCPUs (AMD EPYC).", "rev-vdW-DF2 single point (77 atoms): 121 s on 8 vCPUs (AMD EPYC).", "vdW-DF2 relaxation (77 atoms): 445 s on 8 vCPUs (Intel Xeon).", "vdW-DF2 single point (77 atoms): 122 s on 8 vCPUs (AMD EPYC)."]}